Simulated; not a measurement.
{"material": "amorphous SiO₂/largely crystalline HfO₂ with an oxide layer of 50% Mg and 50% V, at 3.6×10¹⁴ cations/cm²", "family": "thinner and thicker dipole layers between amorphous silica and largely crystalline hafnia", "design": {"dopant": "V", "codopant": "Mg", "share": 50, "cations": 4}, "added_cations_1e14_per_cm2": {"Mg": 1.81, "V": 1.81}, "method": "Learned potentials made this structure. NEP89 quenched the two films, and PET-MAD relaxed them, and then, with every mass set to 25 u, melted the middle of the stack at 5000 K, held it at 3200 K for 4.5 ps, cooled it to 1400 K in 9 ps and then to 100 K, and relaxed it. r²SCAN at 500 eV (PAW, Γ point, dipole correction) then relaxed it for up to 12 steps, towards 0.12 eV/Å. Atoms tagged 0 stayed where the potentials put them, and those tagged 2 moved as one body. The undoped stacks' and crystalline oxides' values were calculated beforehand in the DFT code, with the same PAW files. A threshold shift is the vacuum step of a blank, which is the same stack with a layer of HfO₂, less this stack's. The blank's layer has as many cations as this one. What HSE06 adds to the blank is taken from a blank with eight. No cell was tested for whether bonds still join the silica to the hafnia.", "check_against_measurements": "At this dose the method failed its check. With La, Al and Y, mean shifts from the blank were 0.165 V off, where predicting no shift gives 0.166, though the three came out in the measured order. From the stack with no layer, which wasn't the check's zero, they were 0.05 V off. The measured values were interpolated or scaled from other doses, and the other elements and quantities are unchecked at this one. Measured with Mg alone, in other stacks: −0.2 V (Ritzenthaler et al., ICICDT 2015) and −0.5 V (Sato et al., VLSI Symposium 2008), both at unknown doses. No measured shift was compared for V.", "limits": "There is no silicon channel, gate metal or fixed charge, and the layer was put at the interface by hand. The potentials have no explicit long-range electrostatics. PET-MAD's energies favour large dipoles more than r²SCAN's do, so it probably exaggerates differences between layers. The slab's free faces can set its gap. The melt's height is fixed by an assumed volume for each oxide, which the added thickness mostly repeats.", "note": "This is one small glass. Its step scatters from glass to glass by 0.6 to 1.2 V, depending on the layer, so only the mean of many is a prediction. A state's shares are as the DFT code divides it among the atoms, and another division would give other shares.", "zero_of_the_shifts": "The blank only adds HfO₂ to HfO₂, which should shift nothing, yet its vacuum step lies 0.21 ± 0.05 V from that of the stack with no layer, for an unknown cause. So the zero of these shifts is unsure by about that much, and those from the blank were mostly more negative than the measured ones. This layer's mean shift is negative from the blank and positive from the stack with no layer, so the calculation doesn't show which way it moves a threshold.", "threshold_shift_of_all_cells_V": {"mean": -0.188, "standard_error": 0.069, "cells": 125, "mean_from_the_stack_with_no_layer": 0.022}, "r2SCAN": {"vacuum_step_hafnia_less_silica_eV": -2.694, "slab_gap_eV": 1.363, "highest_filled_state_shares": {"Si": 0.03, "O": 0.95, "Hf": 0.0, "Mg": 0.01, "V": 0.0}, "lowest_empty_state_shares": {"Si": 0.01, "O": 0.25, "Hf": 0.02, "Mg": 0.0, "V": 0.72}, "threshold_shift_V": 0.478, "largest_force_left_eV_per_angstrom": 0.084, "dopants": {"Mg": {"effective_coordination_number": 3.41, "oxygen_bond_angstrom": 1.962, "share_of_its_oxygens_on_Si": 0.83, "share_of_its_oxygens_on_Hf": 0.5}, "V": {"effective_coordination_number": 4.1, "oxygen_bond_angstrom": 1.752, "share_of_its_oxygens_on_Si": 0.3, "share_of_its_oxygens_on_Hf": 0.7}}, "Si_O_Si_bridges": 38, "oxygens_on_one_Si": 20, "O_O_bonds": 0}, "structure_from_the_learned_potentials": {"cell_angstrom": [10.5, 10.5, 28.0], "elements": "Si O Si Si Si O O Si O O Si O O O O O Si O Si O O O O Si O Si Si O O O O Si O O O Si Si Si O O O Si Si Si Si O Si O O O O O O Si O O Si O O O O O O O O O Si O O Si O O Hf Hf O O O O Hf O Hf O O O O O O O Hf O O O O Hf Hf O O O Hf Hf O O Hf Hf O O O Hf O O O O O O O Hf Hf O Hf O O O O O O O O Hf O Hf O Hf Hf O O Hf O Hf O Hf O Hf Hf O O O O Mg O V O V Mg O O", "tags": "00010100000110000111010101100011010000111011011010101100001101001110101121222121112211121121222212212221221122112221221111221112121121122122111111111111111", "positions_angstrom": [[4.517, 4.554, 6.248], [3.075, 4.313, 6.941], [4.161, 9.939, 6.265], [5.712, 7.358, 10.754], [8.043, 7.101, 6.33], [4.37, 0.788, 10.254], [4.951, 3.144, 5.591], [3.866, 0.668, 8.746], [1.1, 3.578, 8.608], [8.564, 9.489, 8.696], [5.426, 1.963, 6.608], [8.788, 9.729, 11.343], [7.396, 2.357, 11.223], [9.339, 2.092, 8.336], [1.422, 2.11, 6.5], [8.844, 5.83, 5.734], [1.598, 0.598, 7.081], [3.227, 10.212, 12.269], [10.315, 2.691, 14.158], [6.817, 8.389, 10.235], [9.036, 8.365, 6.392], [0.872, 5.313, 12.02], [6.899, 2.22, 7.174], [6.829, 5.506, 12.981], [2.257, 0.732, 8.559], [3.212, 8.594, 12.126], [8.424, 8.766, 10.134], [7.51, 6.721, 7.828], [4.508, 1.939, 7.962], [8.569, 0.456, 6.439], [4.269, 8.073, 10.998], [4.453, 0.722, 11.868], [5.689, 4.797, 7.354], [1.712, 8.101, 11.905], [2.621, 10.382, 6.045], [6.006, 6.187, 8.127], [9.541, 4.578, 6.449], [8.461, 1.982, 6.955], [4.304, 2.169, 12.57], [5.646, 6.126, 9.696], [9.393, 7.447, 10.136], [9.264, 9.726, 7.229], [1.728, 4.689, 13.218], [3.813, 9.968, 16.266], [1.624, 3.633, 7.055], [10.434, 1.217, 14.819], [7.19, 2.954, 16.511], [5.227, 0.574, 5.793], [3.764, 8.048, 13.6], [0.638, 4.596, 6.19], [5.69, 2.791, 17.277], [5.017, 7.252, 7.406], [8.488, 3.204, 17.494], [4.369, 3.537, 13.434], [9.304, 4.631, 8.083], [4.519, 5.859, 5.257], [5.155, 7.275, 5.779], [0.322, 10.137, 7.274], [6.144, 6.763, 12.203], [7.442, 7.888, 19.041], [6.736, 7.377, 5.396], [0.468, 8.37, 14.885], [4.384, 8.617, 5.358], [4.37, 9.854, 7.904], [1.246, 3.178, 13.566], [9.682, 3.602, 10.526], [8.528, 3.348, 11.668], [8.979, 3.137, 5.933], [3.289, 4.6, 12.831], [10.008, 3.449, 8.968], [9.233, 2.609, 12.968], [8.069, 4.861, 12.165], [3.715, 2.908, 21.223], [2.161, 6.741, 18.65], [8.958, 1.497, 20.738], [3.717, 1.536, 22.698], [1.968, 4.026, 20.921], [6.538, 7.807, 16.349], [0.216, 2.912, 21.218], [7.379, 1.55, 15.754], [5.604, 7.853, 18.227], [3.747, 2.595, 19.008], [5.464, 1.498, 20.737], [3.713, 6.796, 22.668], [9.94, 3.801, 15.283], [0.264, 8.01, 19.032], [6.162, 5.856, 17.775], [1.97, 9.283, 20.909], [3.9, 3.905, 16.896], [3.397, 5.329, 18.199], [7.216, 4.357, 22.742], [6.04, 9.993, 17.963], [3.712, 4.354, 22.743], [0.219, 8.166, 21.189], [5.464, 5.504, 22.307], [8.964, 4.023, 20.927], [9.296, 6.425, 16.503], [3.721, 9.592, 22.727], [8.968, 0.242, 22.315], [0.058, 7.055, 11.652], [5.463, 4.024, 20.931], [0.218, 4.356, 22.736], [7.218, 8.163, 21.194], [1.885, 1.797, 18.421], [0.215, 6.796, 22.661], [5.461, 6.751, 20.715], [3.674, 0.593, 17.479], [8.782, 7.732, 14.873], [5.473, 9.281, 20.912], [1.968, 6.756, 20.711], [5.15, 10.234, 15.375], [1.589, 5.647, 14.593], [7.213, 1.538, 22.699], [0.22, 9.594, 22.727], [0.218, 1.537, 22.688], [7.16, 10.109, 16.142], [3.72, 8.164, 21.191], [7.213, 6.796, 22.67], [5.35, 1.308, 18.661], [0.088, 2.518, 19.09], [1.602, 6.801, 16.742], [6.963, 4.332, 15.741], [8.96, 6.752, 20.712], [7.222, 9.593, 22.733], [5.792, 4.306, 13.258], [7.148, 2.201, 19.249], [8.751, 0.6, 17.944], [1.967, 5.504, 22.3], [2.41, 9.888, 15.404], [7.213, 2.91, 21.224], [1.925, 3.327, 17.03], [9.27, 6.906, 18.549], [8.965, 5.504, 22.302], [7.457, 9.219, 14.348], [7.224, 6.318, 14.387], [5.471, 0.242, 22.316], [1.971, 1.5, 20.736], [0.423, 5.061, 16.43], [8.968, 9.281, 20.91], [1.971, 0.242, 22.313], [3.721, 8.001, 19.109], [0.361, 10.179, 15.896], [2.351, 7.692, 15.109], [4.615, 5.7, 15.745], [5.797, 10.478, 12.367], [9.382, 7.242, 13.124], [4.039, 3.269, 15.003], [5.584, 9.088, 13.739], [9.051, 9.27, 16.315], [6.237, 5.946, 16.058], [1.008, 0.274, 17.64], [8.869, 1.968, 18.744], [7.591, 0.584, 11.882], [3.855, 8.353, 16.607], [0.219, 5.426, 18.45]]}, "structure_after_r2SCAN": {"cell_angstrom": [10.5, 10.5, 28.0], "elements": "Si O Si Si Si O O Si O O Si O O O O O Si O Si O O O O Si O Si Si O O O O Si O O O Si Si Si O O O Si Si Si Si O Si O O O O O O Si O O Si O O O O O O O O O Si O O Si O O Hf Hf O O O O Hf O Hf O O O O O O O Hf O O O O Hf Hf O O O Hf Hf O O Hf Hf O O O Hf O O O O O O O Hf Hf O Hf O O O O O O O O Hf O Hf O Hf Hf O O Hf O Hf O Hf O Hf Hf O O O O Mg O V O V Mg O O", "tags": "00010100000110000111010101100011010000111011011010101100001101001110101121222121112211121121222212212221221122112221221111221112121121122122111111111111111", "positions_angstrom": [[4.517, 4.554, 6.248], [3.075, 4.313, 6.941], [4.161, 9.939, 6.265], [5.816, 7.277, 10.795], [8.043, 7.101, 6.33], [4.363, 0.727, 10.267], [4.951, 3.144, 5.591], [3.866, 0.668, 8.746], [1.1, 3.578, 8.608], [8.564, 9.489, 8.696], [5.426, 1.963, 6.608], [8.92, 9.669, 11.322], [7.484, 2.288, 11.206], [9.339, 2.092, 8.336], [1.422, 2.11, 6.5], [8.844, 5.83, 5.734], [1.598, 0.598, 7.081], [3.349, 10.116, 12.36], [10.468, 2.518, 14.1], [6.94, 8.296, 10.305], [9.036, 8.365, 6.392], [1.027, 5.282, 12.007], [6.899, 2.22, 7.174], [6.931, 5.393, 13.004], [2.257, 0.732, 8.559], [3.296, 8.505, 12.157], [8.528, 8.711, 10.115], [7.51, 6.721, 7.828], [4.508, 1.939, 7.962], [8.569, 0.456, 6.439], [4.392, 8.021, 11.052], [4.538, 0.631, 11.871], [5.689, 4.797, 7.354], [1.799, 8.068, 11.844], [2.621, 10.382, 6.045], [6.006, 6.187, 8.127], [9.541, 4.578, 6.449], [8.461, 1.982, 6.955], [4.418, 2.071, 12.586], [5.685, 6.09, 9.706], [9.515, 7.408, 10.079], [9.264, 9.726, 7.229], [1.844, 4.581, 13.186], [3.993, 9.735, 16.318], [1.624, 3.633, 7.055], [10.642, 1.012, 14.658], [7.38, 2.702, 16.56], [5.227, 0.574, 5.793], [3.836, 7.888, 13.608], [0.638, 4.596, 6.19], [5.886, 2.515, 17.333], [5.017, 7.252, 7.406], [8.675, 2.901, 17.561], [4.491, 3.422, 13.462], [9.304, 4.631, 8.083], [4.519, 5.859, 5.257], [5.155, 7.275, 5.779], [0.322, 10.137, 7.274], [6.231, 6.661, 12.253], [7.623, 7.589, 19.136], [6.736, 7.377, 5.396], [0.669, 8.122, 14.95], [4.384, 8.617, 5.358], [4.37, 9.854, 7.904], [1.356, 3.06, 13.459], [9.751, 3.568, 10.54], [8.613, 3.27, 11.676], [8.979, 3.137, 5.933], [3.421, 4.497, 12.869], [10.008, 3.449, 8.968], [9.316, 2.541, 12.98], [8.158, 4.782, 12.163], [3.908, 2.555, 21.32], [2.362, 6.408, 18.734], [9.152, 1.144, 20.834], [3.91, 1.183, 22.794], [2.161, 3.673, 21.018], [6.759, 7.557, 16.429], [0.41, 2.558, 21.315], [7.569, 1.312, 15.784], [5.798, 7.599, 18.285], [3.944, 2.279, 19.122], [5.657, 1.144, 20.834], [3.906, 6.442, 22.765], [10.149, 3.532, 15.331], [0.437, 7.674, 19.13], [6.36, 5.597, 17.835], [2.164, 8.929, 21.006], [4.113, 3.656, 16.944], [3.624, 5.025, 18.3], [7.409, 4.003, 22.838], [6.22, 9.736, 18.009], [3.905, 4.0, 22.84], [0.412, 7.813, 21.286], [5.657, 5.151, 22.404], [9.157, 3.67, 21.023], [9.495, 6.225, 16.552], [3.915, 9.239, 22.824], [9.162, -0.112, 22.412], [0.168, 7.004, 11.605], [5.657, 3.671, 21.028], [0.411, 4.003, 22.833], [7.412, 7.809, 21.29], [2.074, 1.534, 18.446], [0.408, 6.443, 22.758], [5.654, 6.398, 20.812], [3.847, 0.342, 17.543], [8.95, 7.541, 14.89], [5.666, 8.927, 21.009], [2.161, 6.402, 20.808], [5.305, 10.018, 15.403], [1.695, 5.461, 14.61], [7.406, 1.185, 22.795], [0.413, 9.24, 22.824], [0.411, 1.184, 22.785], [7.309, 9.876, 16.15], [3.913, 7.81, 21.288], [7.406, 6.443, 22.766], [5.541, 1.039, 18.74], [0.281, 2.205, 19.188], [1.86, 6.506, 16.817], [7.172, 4.098, 15.815], [9.153, 6.399, 20.808], [7.416, 9.24, 22.829], [5.913, 4.189, 13.312], [7.328, 1.931, 19.334], [8.906, 0.304, 18.07], [2.16, 5.151, 22.396], [2.599, 9.655, 15.452], [7.406, 2.556, 21.321], [2.16, 3.06, 17.103], [9.443, 6.582, 18.638], [9.158, 5.15, 22.399], [7.548, 8.961, 14.37], [7.392, 6.117, 14.43], [5.664, -0.112, 22.413], [2.165, 1.146, 20.832], [0.577, 4.858, 16.438], [9.161, 8.928, 21.007], [2.164, -0.111, 22.41], [3.913, 7.675, 19.19], [0.554, 10.012, 15.803], [2.534, 7.463, 15.181], [4.805, 5.497, 15.818], [5.901, 10.388, 12.337], [9.53, 7.167, 13.114], [4.183, 3.109, 15.029], [5.702, 8.964, 13.688], [9.234, 9.146, 16.23], [6.435, 5.72, 16.115], [1.134, 0.11, 17.56], [9.052, 1.687, 18.83], [7.665, 0.499, 11.773], [4.062, 8.13, 16.677], [0.392, 5.123, 18.476]]}, "run_times": ["melt and quench of 2 cells with the learned potential PET-MAD, 64 runs (155 atoms): 1,816 to 5,618 s each on 4 vCPUs (AMD EPYC, Intel Xeon).", "r²SCAN relaxation, 128 runs (155 atoms): 90 to 798 s each on 16 vCPUs (AMD EPYC, Intel Xeon).", "HSE06 single point, 4 runs (155 atoms): 434 to 780 s each on 16 vCPUs (AMD EPYC)."]}